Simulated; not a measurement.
{"formula": "FrAgH2", "space_group": "Fd-3m", "property": "refractive index and optical absorption", "method": {"name": "r²SCAN by independent particles, moved to HSE06's gap, without excitons, local fields, phonons or spin–orbit coupling", "program": "dft", "known_error": "In our tests on 54 crystals with direct gaps over 1.2 eV, it missed the refractive index measured below the gap by 3% on average, while Abbe numbers were about a quarter too high, and absorption near the edge was often only half the measured."}, "notes": ["The onsets share the error of HSE06's gap. In our tests on 80 compounds of Cu or Ag, HSE06 missed the measured gap by 0.35 eV on average, and was usually too narrow.", "The remaining notes are on the crystal's structure and ground state.", "Nearly all the compounds of Fr from which the hull is built are copies of like elements' compounds, so a missing competing phase is likelier than usual.", "The gap in r²SCAN is typically 20 to 30% too narrow, by our tests."], "structure": {"origin_choice": 2, "cell": {"a": 8.682}, "sites": [["Fr", "8a", 0.125, 0.125, 0.125], ["Ag", "8b", 0.375, 0.375, 0.375], ["H", "16d", 0.5, 0.5, 0.5]], "relaxed_in": "r²SCAN", "starting_structure": "a guess, made by putting other elements into another crystal's structure, with its cell estimated from like compounds, by learned potentials and a fit to DFT's volumes"}, "values": {"refractive_index_at_long_wavelengths": 2.18, "electronic_permittivity": 4.74, "refractive_index_at_589_nm": 2.3, "abbe_number": 12, "onset_of_direct_absorption_at_1_per_μm_eV": 3.42, "onset_above_band_gap_eV": 0.05, "onset_of_direct_absorption_at_10_per_μm_eV": 3.89, "direct_absorption_at_589_nm_per_μm": 0, "efficiency_of_an_ideal_solar_cell_0.5_μm_thick_by_direct_absorption_percent": 1.5}, "ground_state": {"method": "r²SCAN", "program": "dft", "energy_above_hull_meV_per_atom": 11, "magnetic_order": "none"}, "notes_on_the_results": {"notes": ["Every transition is moved up by 0.86 eV, which makes the least direct gap 3.40 eV, as in HSE06. The band gap in HSE06 is 3.37 eV, and without phonons nothing is absorbed between the two.", "The transition across r²SCAN's least direct gap, at Γ, is allowed: its Kane energy 2|p|²/m is 7.19 eV, as a mean over polarisations. That is summed over the 3 transitions within about 0.03 eV of the lowest.", "Up to 10 eV, the mean ε₂, smoothed by 0.1 eV, has a peak of 9.3 at 5.4 eV.", "Spin–orbit coupling, which is left out, narrows the band gap by 0.06 eV, but hardly changes the least direct one.", "The remaining notes are on the crystal's structure and ground state.", "The crystal's relaxation began in space group I4_1/amd with 8 atoms in the primitive cell, and ended within 0.03 Å of the higher symmetry of space group Fd-3m."]}, "run_times": {"this_property": ["HSE06 single point with band energies (8 atoms, 75 k-points, bands at 6 k-points): 14 s on 16 vCPUs (Intel Xeon).", "r²SCAN single point with independent-particle optics, 2 runs (8 atoms, 5×5×5 k-mesh): 11 s (1 k-point for the optics, 16 empty bands) and 75 s (32 empty bands, k·p interpolation between the k-points) on 4 vCPUs (Intel Xeon).", "Together these used 9.5 vCPU-minutes."]}}